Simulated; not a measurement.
{"formula": "GdIrGe2", "space_group": "Immm", "property": "orbital make-up of the electronic states", "method": {"name": "r²SCAN, with Löwdin's projections of the states", "program": "our DFT code", "known_error": "In our tests on 61 crystals, our DFT code and VASP agreed within 0.05 eV on a centre and 1 point on a share nine times in ten, but another choice of orbitals often changes a share by 10 to 60% of itself, and typically moves a centre by 0.1 eV, or by 0.3 for an early metal's d and 0.7 for a metal's p."}, "notes": ["Our DFT code projects the states on free atoms' orbitals, made orthogonal by Löwdin's method, and our own script averages over energy, so counts and shares are approximate.", "A shell's centre is the mean energy of the middle 80% of its filled states, over all its element's atoms, and its marks are the means around their 10% and 90% points. Its count includes its share of the bonds, so a formally empty shell has one too.", "r²SCAN puts Gd's filled 4f states about 3 eV too high, and its empty ones too low.", "Energies are from the Fermi level, and states are counted down to −12 eV, or −17 for Gd 5d, Ge 4s and Ge 4p. A shell may have gaps between its marks, so its centre is a mean and needn't be a level. Weight in a distant band can pull a mark far out, and the centre too.", "Densities of states are of both spins, and are converged to about 5%, except beside narrow peaks and in dips. Those at the Fermi level are averaged over about 0.1 eV, so beside a steep edge they take in its tail.", "The rest of the states lies in shells that aren't named, such as most elements' outer s, or in no orbital, as between the atoms. Most metals' empty p shells aren't projected on, so their neighbours' counts and shares take in part of that weight.", "The d shell of Gd is wide enough to take in part of the neighbours' states, so its weight in the filled states and at the Fermi level can be too high.", "These states are calculated without spin–orbit coupling, which would split Gd 4f and Ir 5d.", "The remaining notes are on the crystal's structure and ground state.", "r²SCAN can choose the wrong magnetic order in a metal."], "caution": "The crystal's structure or ground state is in some doubt; see the notes after the results.", "structure": {"cell": {"a": 4.301, "b": 8.872, "c": 16.082}, "sites": [["Gd", "4g", 0, 0.2395, 0], ["Gd", "4i", 0, 0, 0.2062], ["Ir", "8l", 0, 0.2481, 0.3542], ["Ge", "4i", 0, 0, 0.4223], ["Ge", "4j", 0.5, 0, 0.077], ["Ge", "8l", 0, 0.3459, 0.2001]], "relaxed_in": "r²SCAN", "starting_structure": "a calculated one from the Open Quantum Materials Database"}, "values": {"filled_shells": {"Gd 5d": {"electrons_per_atom": 2.2, "centre_eV": -2.9, "lower_mark_eV": -8.7, "upper_mark_eV": -0.5}, "Gd 4f": {"electrons_per_atom": 7.1, "centre_eV": -5.25, "lower_mark_eV": -5.6, "upper_mark_eV": -4.8}, "Ir 5d": {"electrons_per_atom": 8.1, "centre_eV": -3.08, "lower_mark_eV": -5.3, "upper_mark_eV": -1.3}, "Ge 4s": {"electrons_per_atom": 1.4, "centre_eV": -8.97, "lower_mark_eV": -10.9, "upper_mark_eV": -3.8}, "Ge 4p": {"electrons_per_atom": 2.7, "centre_eV": -3.39, "lower_mark_eV": -6.9, "upper_mark_eV": -0.8}}, "states_at_the_fermi_level_per_eV_per_atom": 0.3, "mean_states_per_eV_per_atom_in_ranges_from_the_fermi_level": {"−1.5 to 0 eV": 0.55, "−0.3 to 0 eV": 0.36, "0 to 0.3 eV": 0.3, "0 to 1.5 eV": 0.36}, "shares_at_the_fermi_level_percent": {"Gd 5d": 32, "Ge 4p": 31, "Ir 5d": 25, "Ge 4s": 4, "Gd 4f": 3, "the rest": 6}, "states_at_the_fermi_level_per_eV_per_atom_of_its_element": {"Gd 5d": 0.38, "Gd 4f": 0.034, "Ir 5d": 0.3, "Ge 4s": 0.022, "Ge 4p": 0.19}}, "ground_state": {"method": "r²SCAN", "program": "our DFT code", "energy_above_hull_meV_per_atom": 0, "magnetic_order": "antiferromagnetic", "kind_of_order_is_decided_in_this_method": false}, "notes_on_the_results": {"notes": ["Within 1.5 eV of the Fermi level the density of states, per eV and atom and averaged over about 0.1 eV, is highest (2.19) at the upper end of that range. Within 1.5 eV of the Fermi level it is lowest (0.29) at +1.15 eV.", "The remaining notes are on the crystal's structure and ground state.", "The magnetic order is undecided, since the lowest states are too close to rank with confidence."]}, "run_times": {"this_property": ["Our DFT code, r²SCAN single point with density of states (16 atoms, 405 k-points, 2,304-point k-mesh for the density of states, spin-polarised): 15 min on 16 vCPUs (AMD EPYC)."]}}